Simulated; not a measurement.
{"formula": "Sc4PS3", "space_group": "Cmmm", "property": "electric field gradients and quadrupole couplings", "method": {"name": "r²SCAN", "program": "dft", "known_error": "In our tests on 74 crystals, 83 quadrupole couplings of various elements lay typically 10% from the measured ones, and within 25% four times in five, though small ones can be far off."}, "notes": ["The gradients are for atoms at rest. Vzz is the tensor's principal value of largest size. A coupling is the size of eQVzz/h, for the isotope's tabulated quadrupole moment Q (Stone, IAEA, INDC(NDS)-0833, 2021). A site's number counts its element's sites in the structure's order."], "caution": "Some of these results are doubtful; see the notes after them.", "values": {"sites": {"Sc1": {"Vzz_1e21_V_per_m2": 1.37, "asymmetry": 0.18, "Vzz_axis": "along b (towards a neighbouring S)", "isotope": "45Sc", "quadrupole_coupling_size_MHz": 7.29, "highest_NQR_line_MHz": 1.56}, "Sc2": {"Vzz_1e21_V_per_m2": -1.46, "asymmetry": 0.0, "Vzz_axis": "along b (along its bonds to P and S)", "isotope": "45Sc", "quadrupole_coupling_size_MHz": 7.77, "highest_NQR_line_MHz": 1.66}, "P": {"Vzz_1e21_V_per_m2": 0.14, "asymmetry": 0.47}, "S1": {"Vzz_1e21_V_per_m2": 0.3, "asymmetry": 0.96, "isotope": "33S", "quadrupole_coupling_size_MHz": 0.496, "highest_NQR_line_MHz": 0.284}, "S2": {"Vzz_1e21_V_per_m2": -0.42, "asymmetry": 0.63, "isotope": "33S", "quadrupole_coupling_size_MHz": 0.712, "highest_NQR_line_MHz": 0.379}}}, "structure": {"cell": {"a": 7.433, "b": 10.484, "c": 3.699}, "sites": [["Sc", "4g", 0.2594, 0, 0], ["Sc", "4j", 0, 0.2558, 0.5], ["P", "2c", 0.5, 0, 0.5], ["S", "2d", 0, 0, 0.5], ["S", "4e", 0.25, 0.25, 0]], "relaxed_in": "r²SCAN", "starting_structure": "a calculated one from the Alexandria database"}, "ground_state": {"method": "r²SCAN", "program": "dft", "energy_above_hull_meV_per_atom": 2, "magnetic_order": "none"}, "notes_on_the_results": {"notes": ["At P, S1 and S2, a coarser mesh of k-points may change the gradient by up to a quarter, or by 0.04 × 10²¹ V/m² where it is small.", "Where the asymmetry is near 1, Vzz's sign and axis say little."]}, "run_times": {"this_property": ["r²SCAN single point with electric field gradients, 2 runs (8 atoms): 8 s (1,296 k-points) and 15 s (2,662 k-points) on 16 vCPUs (AMD EPYC)."]}}